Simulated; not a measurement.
{"title": "Selective deposition: the packing of a layer of SiMe₂(NMe₂)₂ [bis(dimethylamino)dimethylsilane] on methylated amorphous SiO₂ (a model of SiOCH), with 2.8 Si–CH₃ and 1.4 OH per nm²", "series": [{"series": "Selective deposition: a layer of SiMe₂(NMe₂)₂ [bis(dimethylamino)dimethylsilane] on each surface", "what_changes": "the surface"}, {"series": "Selective deposition: a layer of each inhibitor on methylated amorphous SiO₂ (a model of SiOCH), with 2.8 Si–CH₃ and 1.4 OH per nm²", "what_changes": "the inhibitor"}], "layer": "a layer of SiC₄H₁₂N from SiMe₂(NMe₂)₂, held by Si–O bonds, in place of some of the face's H", "equation": "SiMe₂(NMe₂)₂ + H* → SiC₄H₁₂N* + C₂H₇N", "notation": "A star marks what is bound to the surface.", "method": {"slab": "The slab was cut from a glass that the learned potential PET-MAD-S 1.6 quenched from the melt, and that r²SCAN+rVV10 relaxed to zero stress. Its lower part is held, and the cut bonds there are capped with H or OH. That potential chose which silanols to condense, and CH₃ then took the place of four of the six OH that were left. One OH lies in the open, and the other is sheltered, on a Si that also bears a CH₃. r²SCAN+rVV10 relaxed that, and found none of a learned potential's annealed forms lower. For this record DFT relaxed all but the 34 held atoms of the slab's 109 (Si₂₉C₄H₂₀O₅₆), in a periodic cell of 12.05 by 12.04 Å at 91° (1.45 nm²) that is 30 Å high.", "dft": "Plane-wave PAW DFT, with a cutoff of 540 eV (around which the plane waves fade out), the Γ point alone, Gaussian smearing of 0.01 eV and a dipole correction. Each gas is one molecule in a box, at the same cutoff. Structures were converged on r²SCAN+rVV10's own forces, nearly always to 0.04 eV/Å, and to 0.1 unless a doubt says otherwise, by our optimiser, in which a learned potential only chooses the next point. Each energy is then a single point with a search for lower electronic states, magnetic ones included. The values in HSE06-D3(BJ), optB88-vdW, rev-vdW-DF2 and ωB97M-V are such single points on r²SCAN+rVV10's structures, and not those methods' own minima or saddles.", "form": "Its form is the product of a first reaction on the clean face: exchange of its NMe₂ with the face's O–H.", "search": "Molecules were added one at a time, from 189 starts in all, which the potential PET-MAD (PET-MAD-S 1.6, learned from r²SCAN without spin), with D3(BJ) added, relaxed and ranked. In that search each took the lowest site that was left, and the earlier ones kept theirs, though DFT may have preferred other sites at each coverage. The best were also annealed from 450 K with a second learned potential. At each listed coverage DFT took a few steps from the best few of each search, and relaxed the lowest. A lower packing may exist.", "lower_forms": "In r²SCAN+rVV10, a start from the face's shape under a tert-butyl inhibitor found the cell with 2 molecules 0.57 eV lower. DFT relaxed each such form, in which molecules or protons have moved, and perhaps some of the face's own atoms and bonds. The energies below are the lowest forms', but the structures, their other properties and the run times are the first search's."}, "known_errors": ["This method's transition states missed our check against measurements: r²SCAN+rVV10 put 18 of 19, mostly of small molecules on silicon and metals, lower against the gas than experiments do, and was off by 0.38 eV on average (76% of their mean size, or 3.7 decades in a rate at 250 °C), and rev-vdW-DF2 by 0.30 eV (59%). A second check judged r²SCAN+rVV10's mean errors by pass marks that we fixed beforehand. Its measurements are mostly of small molecules, and its desorptions mostly of weakly bound ones, near 200 K. The 55 free-energy barriers to desorption from metals were 22% off, mostly too high, which passes, but is no better than guessing one value for all (rev-vdW-DF2 was 30% off, mostly too low, and misses). Without Au and Ag r²SCAN+rVV10's error is 32%, which would miss. The 31 on bare oxides and graphite were 18% off, which passes (rev-vdW-DF2 was 29% off, and misses). The 20 prefactors of desorption were 1.5 decades off, mostly too high, which only just passes, but is no better than guessing one value for all. The 16 free-energy barriers to a first reaction on metals were 26% off, mostly too low, which misses (rev-vdW-DF2 was 26% off, mostly too low, and misses). The 14 free-energy barriers to a layer's decomposition on metals were 51% off, mostly too high, which misses, and is no better than guessing one value for all (rev-vdW-DF2 was 50% off, and misses). The worst was four times too high, in a perfect layer that left its fragments no free site, and 3 more layers gave no value. The 10 chances that a precursor reacts at a collision were 4.2 decades off, too high in 8, which misses, and is no better than guessing one value for all (rev-vdW-DF2 was 4.0 decades off, too high in 8, and misses). About half of those references are our estimates from the dose that saturates a face, whereas the calculation is for its best site. The 12 chances that H₂ or CH₄ reacts at a collision with a metal were 1.6 decades off, too high in 12, which passes (rev-vdW-DF2 was 1.0 decades off, too high in 10, and passes). The 43 full layers' densities were 27% off, which misses. On metals the outcome was right for 42 of 43 molecules that react on heating, and 18 of 27 that leave whole, which misses. Another 5 of its slowest cases hadn't ended. No rate was checked for a precursor of Mo, Ru or Hf, on a native oxide, or for any precursor on a layer.", "Of 30 random early layers that were searched again, twice as hard and from another seed, 28 (nine on conductors) were compared in r²SCAN+rVV10, as the other two had since been given another form. The full layer's count changed in 10 (36%), by one molecule in seven and by two in three, so its density is rough. At the same coverage the mean energy of adding moved by 0.05 eV on average (4% of its mean size), either way. The first molecule's moved by over 0.1 eV in five, and by 0.69 eV (32%) at most.", "This is one patch of 1.5 nm² of one glass, whose sites differ from each other and from other patches'. It has strained small rings, and hollows about 5 Å deep. Its methyls are all on top, where a real low-k film also has them inside, and often pores.", "Every molecule takes one form, that of the first on the clean face, and counts only if it lies about as close to the face as that. Later reactions, such as further bonds to the face or cross-links, are left out, as are the barriers to adding each molecule. The cell holds a whole number of molecules, so the density comes in steps of 0.69 per nm². A real layer has disorder and gaps that so small a cell can't show.", "Energies are electronic ones, extrapolated to no smearing, with no zero-point, thermal or entropy terms and no spin–orbit coupling. They hold for this slab and coverage, and the slab's size wasn't varied for this case.", "These are calculated steps on ideal slabs, and no forecast of whether or where a film grows, even where the methods agree. A rule that we built on such steps called 22 of 50 published cases of selective deposition rightly (44%), where always saying “no selectivity” gets 25.", "The SiOCH slab may not be in its lowest form. "], "doubts": ["Some of these results are doubtful; see the notes after them."], "coverages": {"about": "An energy of adding is the equation's, for each molecule that was added since the row before, and is negative where that is favourable. Heights are those of each molecule's top atom above the clean face's four highest heavy atoms. The hidden share and the widest opening (a circle's diameter) are of the molecules' van der Waals spheres, seen from straight above. The spacing is the mean distance to the nearest molecule's foot. Charges are Bader's, for each molecule's largest fragment. All but the energies are r²SCAN+rVV10's.", "in_order": [{"molecules": 0, "per_nm2": 0.0, "protons_on_the_face": {"O–H": 2}, "dipole_e_Å": -0.13, "levels_from_the_vacuum_eV": {"highest_filled": -7.73, "lowest_empty": -1.43}}, {"molecules": 1, "per_nm2": 0.7, "is": "the full layer", "energy_of_adding_eV": {"r²SCAN+rVV10": -1.12, "rev-vdW-DF2": -1.04, "optB88-vdW": -1.25, "HSE06-D3(BJ)": -1.21, "ωB97M-V": -1.17}, "bonds_to_the_face": {"Si–O": {"for_each_molecule": 1.0, "mean_Å": 1.64}}, "heights_Å": [3.2], "spacing_Å": 12.0, "hidden_share": 0.26, "widest_opening_Å": 9.1, "charge_e": 0.87, "protons_on_the_face": {"O–H": 1}, "dipole_e_Å": 0.03, "levels_from_the_vacuum_eV": {"highest_filled": -5.03, "lowest_empty": -1.2}}, {"molecules": 2, "per_nm2": 1.4, "is": "one more than the full layer", "bonds_to_the_face": {"Si–O": {"for_each_molecule": 1.0, "mean_Å": 1.66}}, "heights_Å": [3.1, 3.6], "spacing_Å": 5.9, "hidden_share": 0.54, "widest_opening_Å": 4.9, "charge_e": 0.86, "dipole_e_Å": 0.27, "levels_from_the_vacuum_eV": {"highest_filled": -4.96, "lowest_empty": -0.95}}]}, "full_layer": {"criterion": "By our own criterion the layer is full once further molecules would each gain over 0.5 eV less than the first, on average. That is the least limit that we use.", "molecules": 1, "per_nm2": 0.7, "count_by_each_method_among_the_listed_coverages": {"r²SCAN+rVV10": 1, "rev-vdW-DF2": 1, "optB88-vdW": 1, "HSE06-D3(BJ)": 1, "ωB97M-V": 1}}, "values": [{"quantity": "the energy of adding the first molecule", "eV": {"r²SCAN+rVV10": -1.12, "rev-vdW-DF2": -1.04, "optB88-vdW": -1.25, "HSE06-D3(BJ)": -1.21, "ωB97M-V": -1.17}, "agreement": "The slab's 5 methods with dispersion agree on the sign, and span 0.21 eV, or 19% of r²SCAN+rVV10's value."}], "structure": {"about": "The full layer as r²SCAN+rVV10 relaxed it, in Å, without the hydrogens on carbon. The vacuum lies along +z.", "cell_in_the_plane": [[12.05, 0.0], [-0.18, 12.04]], "molecules": ["Si 12.24 0.57 17.03; C 12.01 -1.19 17.58; C 11.85 1.76 18.41; C 14.13 2.03 15.68; N 13.83 0.79 16.38; C 14.96 0.35 17.19"], "atoms_of_the_face_that_they_are_bonded_to": "O 11.18 0.92 15.83"}, "notes_on_the_results": {"doubts": ["The layer that we call full hides 26% of the face, not counting the face's own groups, and has an opening 9.1 Å wide. One more molecule can be added, and only our criterion on its energy stops the layer there."]}, "run_times": ["search for a layer's packing with the learned potential PET-MAD and D3(BJ), 3 runs (127 to 163 atoms): 1 to 483 s each on 32 vCPUs (AMD EPYC).", "r²SCAN+rVV10 relaxation, with the learned potential PET-MAD choosing the steps, 2 runs (109 atoms): 17 to 53 s each on 16 vCPUs (AMD EPYC).", "r²SCAN+rVV10 single point, with a search for lower electronic states, 4 runs (109 to 143 atoms): 43 to 81 s each on 16 vCPUs (AMD EPYC).", "anneals by molecular dynamics, and relaxations with a learned potential, and not DFT, 2 runs (126 to 143 atoms): 157 to 196 s each on one shared H100.", "r²SCAN+rVV10 start of a relaxation, with the learned potential PET-MAD choosing the steps, 10 runs (126 to 143 atoms): 29 to 70 s each on 16 vCPUs (AMD EPYC).", "r²SCAN+rVV10 relaxation of a molecule in the DFT code, with the learned potential PET-MAD choosing the steps, 2 runs (10 to 27 atoms): 25 to 41 s each on 8 vCPUs (AMD EPYC).", "r²SCAN+rVV10 single point of a molecule in the DFT code, with a search for lower electronic states, 2 runs (10 to 27 atoms): 20 to 43 s each on 8 vCPUs (AMD EPYC).", "rev-vdW-DF2 single point, with a search for lower electronic states, 4 runs (109 to 143 atoms): 32 to 49 s each on 16 vCPUs (AMD EPYC).", "optB88-vdW single point, with a search for lower electronic states, 4 runs (109 to 143 atoms): 35 to 44 s each on 16 vCPUs (AMD EPYC).", "HSE06-D3(BJ) single point, with a search for lower electronic states, 4 runs (109 to 143 atoms): 12 to 19 s each on one H200.", "ωB97M-V single point, with a search for lower electronic states, 4 runs (109 to 143 atoms): 24 to 35 s each on one H200.", "rev-vdW-DF2 single point of a molecule in the DFT code, with a search for lower electronic states, 2 runs (10 to 27 atoms): 15 to 36 s each on 8 vCPUs (AMD EPYC).", "optB88-vdW single point of a molecule in the DFT code, with a search for lower electronic states, 2 runs (10 to 27 atoms): 15 to 37 s each on 8 vCPUs (AMD EPYC).", "HSE06-D3(BJ) single point of a molecule in the DFT code, with a search for lower electronic states (27 atoms): 10 s on one H200.", "ωB97M-V single point of a molecule in the DFT code, with a search for lower electronic states (27 atoms): 15 s on one H200.", "HSE06-D3(BJ) single point of a molecule in the DFT code, with a search for lower electronic states (10 atoms): 19 s on 8 vCPUs (AMD EPYC).", "ωB97M-V single point of a molecule in the DFT code, with a search for lower electronic states (10 atoms): 41 s on 8 vCPUs (AMD EPYC)."]}